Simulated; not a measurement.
{"formula": "C11H15LaO10", "space_group": "P-1", "property": "orbital make-up of the electronic states", "method": {"name": "r²SCAN+rVV10, with Löwdin's projections of the states", "program": "our DFT code", "known_error": "In our tests on 61 crystals, our DFT code and VASP agreed within 0.05 eV on a centre and 1 point on a share nine times in ten, but another choice of orbitals often changes a share by 10 to 60% of itself, and typically moves a centre by 0.1 eV, or by 0.3 for an early metal's d and 0.7 for a metal's p."}, "notes": ["Our DFT code projects the states on free atoms' orbitals, made orthogonal by Löwdin's method, and our own script averages over energy, so counts and shares are approximate.", "A shell's centre is the mean energy of the middle 80% of its filled states, over all its element's atoms, and its marks are the means around their 10% and 90% points. Its count includes its share of the bonds, so a formally empty shell has one too.", "What a shell has below the lowest energy that is counted, as in the 2s bands of N, O and F, is left out, so its count can be short.", "Energies are from the valence-band top, and states are counted down to −12 eV. A shell may have gaps between its marks, so its centre is a mean and needn't be a level. Weight in a distant band can pull a mark far out, and the centre too.", "The shares of the highest filled and the lowest empty state are means over any states that are degenerate with them. Those within 0.3 eV can differ, since a flatter band nearby can outweigh that state.", "The rest of the states lies in shells that aren't named, such as most elements' outer s, or in no orbital, as between the atoms. Most metals' empty p shells aren't projected on, so their neighbours' counts and shares take in part of that weight.", "The d shell of La is wide enough to take in part of the neighbours' states, so its weight in the filled states can be too high.", "The f shell of La is empty in the free atom, so its count is mixed in from other states, and its weight in the filled states depends much on the projection.", "r²SCAN puts the empty f levels of La too low, so their share of the lowest empty states can be too high.", "The remaining notes are on the crystal's structure and ground state.", "In a crystal of molecules, the gap in r²SCAN+rVV10 was typically 35 to 45% narrower than by G₀W₀ in our tests."], "values": {"filled_shells": {"La 5d": {"electrons_per_atom": 1.1, "centre_eV": -4.54, "lower_mark_eV": -7.8, "upper_mark_eV": -1.9}, "La 4f": {"electrons_per_atom": 0.2, "centre_eV": -3.28, "lower_mark_eV": -7.0, "upper_mark_eV": -1.5}, "H 1s": {"electrons_per_atom": 0.5, "centre_eV": -6.03, "lower_mark_eV": -9.1, "upper_mark_eV": -3.8}, "C 2p": {"electrons_per_atom": 2.5, "centre_eV": -5.22, "lower_mark_eV": -8.8, "upper_mark_eV": -1.3}, "O 2p": {"electrons_per_atom": 4.7, "centre_eV": -4.1, "lower_mark_eV": -8.2, "upper_mark_eV": -1.5}}, "shares_within_0.3_eV_of_the_valence_band_top_percent": {"C 2p": 75, "O 2p": 23, "the rest": 1}, "shares_within_0.3_eV_of_the_conduction_band_bottom_percent": {"C 2p": 71, "O 2p": 16, "La 5d": 4, "La 4f": 4, "H 1s": 1, "the rest": 4}, "shares_of_the_highest_filled_state_percent": {"C 2p": 74, "O 2p": 24, "the rest": 1}, "shares_of_the_lowest_empty_state_percent": {"C 2p": 69, "O 2p": 18, "La 5d": 5, "La 4f": 4, "H 1s": 1, "the rest": 4}}, "structure": {"cell": {"a": 8.119, "b": 9.237, "c": 10.849, "alpha": 105.73, "beta": 99.37, "gamma": 110.51}, "sites": [["La", "2i", 0.1615, 0.2533, 0.0887], ["H", "2i", 0.0014, 0.7701, 0.2279], ["H", "2i", 0.0123, 0.7478, 0.526], ["H", "2i", 0.1624, 0.5962, 0.2715], ["H", "2i", 0.1873, 0.5607, 0.9941], ["H", "2i", 0.1637, 0.4664, 0.6908], ["H", "2i", 0.2098, 0.6754, 0.7224], ["H", "2i", 0.2395, 0.561, 0.5743], ["H", "2i", 0.3021, 0.0466, 0.323], ["H", "2i", 0.3234, 0.5038, 0.9359], ["H", "2i", 0.333, 0.5746, 0.3424], ["H", "2i", 0.3427, 0.2672, 0.7355], ["H", "2i", 0.4408, 0.8753, 0.2059], ["H", "2i", 0.4523, 0.3212, 0.4423], ["H", "2i", 0.4951, 0.846, 0.0539], ["H", "2i", 0.5244, 0.0476, 0.1546], ["C", "2i", 0.1081, 0.865, 0.528], ["C", "2i", 0.1053, 0.9931, 0.761], ["C", "2i", 0.1523, 0.8829, 0.413], ["C", "2i", 0.1759, 1.0048, 0.6435], ["C", "2i", 0.2448, 0.8735, 0.051], ["C", "2i", 0.2705, 0.0343, 0.4137], ["C", "2i", 0.2538, 0.5783, 0.6795], ["C", "2i", 0.2933, 0.1584, 0.6461], ["C", "2i", 0.3415, 0.1723, 0.5313], ["C", "2i", 0.4393, 0.9155, 0.1199], ["C", "2i", 0.4482, 0.6284, 0.7544], ["O", "2i", 0.0213, 0.8529, 0.766], ["O", "2i", 0.0739, 0.7473, 0.2958], ["O", "2i", 0.134, 0.7228, 0.9939], ["O", "2i", 0.1305, 0.1291, 0.8481], ["O", "2i", 0.19, 0.9865, 0.0523], ["O", "2i", 0.2262, 0.4693, 0.9786], ["O", "2i", 0.2169, 0.5171, 0.2708], ["O", "2i", 0.4216, 0.3087, 0.2925], ["O", "2i", 0.4544, 0.3235, 0.5358], ["O", "2i", 0.4859, 0.6131, 0.8671]], "relaxed_in": "r²SCAN+rVV10", "starting_structure": "a measured one from the Crystallography Open Database"}, "ground_state": {"method": "r²SCAN+rVV10", "program": "our DFT code", "energy_above_hull_meV_per_atom": 116, "magnetic_order": "none"}, "run_times": {"this_property": ["Our DFT code, r²SCAN+rVV10 single point with density of states (74 atoms, 36 k-points, 336-point k-mesh for the density of states): 3.8 min on 16 vCPUs (AMD EPYC)."]}}